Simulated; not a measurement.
{"formula": "CsYZnCl6", "space_group": "P312", "property": "electric field gradients and quadrupole couplings", "method": {"name": "r²SCAN+rVV10", "program": "dft", "known_error": "In our tests on 74 crystals, 83 quadrupole couplings of various elements lay typically 10% from the measured ones, and within 25% four times in five, though small ones can be far off."}, "notes": ["The gradients are for atoms at rest. Vzz is the tensor's principal value of largest size. A coupling is the size of eQVzz/h, for the isotope's tabulated quadrupole moment Q (Stone, IAEA, INDC(NDS)-0833, 2021).", "The remaining notes are on the crystal's structure and ground state.", "The gap of a halide in r²SCAN+rVV10 is typically 25 to 35% too narrow, by our tests."], "caution": "Some of these results are doubtful; see the notes after them.", "structure": {"cell": {"a": 6.613, "c": 7.718}, "sites": [["Cs", "1a", 0, 0, 0], ["Y", "1d", "1/3", "2/3", 0.5], ["Zn", "1f", "2/3", "1/3", 0.5], ["Cl", "6l", 0.3792, 0.0192, 0.311]], "relaxed_in": "r²SCAN+rVV10", "starting_structure": "a calculated one from the Alexandria database"}, "values": {"sites": {"Cs": {"Vzz_1e21_V_per_m2": -6.56, "asymmetry": 0.0, "isotope": "133Cs", "quadrupole_coupling_size_MHz": 0.544, "highest_NQR_line_MHz": 0.117}, "Y": {"Vzz_1e21_V_per_m2": 1.48, "asymmetry": 0.0}, "Zn": {"Vzz_1e21_V_per_m2": -0.48, "asymmetry": 0.0, "isotope": "67Zn", "quadrupole_coupling_size_MHz": 1.41, "highest_NQR_line_MHz": 0.423}, "Cl": {"Vzz_1e21_V_per_m2": -5.6, "asymmetry": 0.96, "Vzz_axis": "at 87° to its shortest bond (to Zn)", "isotope": "35Cl", "quadrupole_coupling_size_MHz": 11.1, "highest_NQR_line_MHz": 6.33}}}, "ground_state": {"method": "r²SCAN+rVV10", "program": "dft", "energy_above_hull_meV_per_atom": 60, "magnetic_order": "none"}, "notes_on_the_results": {"notes": ["By Löwdin's projections, Cl's p orbital along the axis of Vzz holds 1.90 electrons, and the two across it 1.82 each on average. These counts move charge from anions to cations, so they compare only between sites with like neighbours, and to about 0.03 electron. In our tests an imbalance of under 0.2 electron followed the gradient poorly.", "Where the asymmetry is near 1, Vzz's sign and axis say little."]}, "run_times": {"this_property": ["r²SCAN+rVV10 single point with electric field gradients (9 atoms, 150 k-points): 33 s on 4 vCPUs (Intel Xeon).", "r²SCAN+rVV10 single point (9 atoms, 150 k-points): 35 s on 4 vCPUs (Intel Xeon).", "Together these used 4.5 vCPU-minutes."]}}